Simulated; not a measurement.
{"formula": "LaInMo2O8", "space_group": "P-3m1", "property": "relaxed structure and formation energy", "method": {"name": "r²SCAN+U (U = 2.7 eV on Mo)", "program": "dft", "known_error": "On oxides and halides with a U in our tests, it missed measured formation enthalpies by 0.03 eV per atom and volumes by 1% on average. Its competing phases and elements may have used any of our builds. Put on one zero, their energies agreed within 0.13 meV per atom in nine of ten, but about one magnetic run in fifty ended in another state."}, "notes": ["The hull is built from a list of measured and predicted phases of these elements, in the same method. Most of those were relaxed by a learned potential and then loosely by DFT, which in a few left the potential's cell as it was.", "The energies of the metals with a U, and of O₂, F₂ and Cl₂, each have a shift that is fitted to measured formation enthalpies.", "A label such as O1 counts that element's sites, in the structure's order.", "Our list of phases has no other structure of this formula, so none was compared.", "In our tests on oxides, the gap in r²SCAN with a U missed measured ones by 0.5 eV on average, and was about as often too wide as too narrow."], "structure": {"cell": {"a": 6.108, "c": 7.619}, "sites": [["La", "1a", 0, 0, 0], ["In", "1b", 0, 0, 0.5], ["Mo", "2d", "1/3", "2/3", 0.2798], ["O", "2d", "1/3", "2/3", 0.5054], ["O", "6i", 0.1739, 0.8261, 0.2026]], "relaxed_in": "r²SCAN+U (U = 2.7 eV on Mo)", "before_relaxation": {"source": "a calculated one from the Open Quantum Materials Database", "space_group": "P-3m1", "cell": {"a": 6.053, "c": 7.48}, "sites": [["La", "1a", 0, 0, 0], ["In", "1b", 0, 0, 0.5], ["Mo", "2d", "1/3", "2/3", 0.287], ["O", "2d", "1/3", "2/3", 0.5201], ["O", "6i", 0.1714, 0.8286, 0.2072]]}}, "values": {"formation_energy_eV_per_atom": -2.257, "energy_above_hull_meV_per_atom": 190, "band_gap_eV": 3.4, "gap_is_direct": true, "least_direct_gap_eV": 3.4, "density_g_per_cm3": 3.87, "volume_Å3_per_atom": 20.51, "magnetic_order": "none", "dimensions_of_bonding": 3, "is_polar": false, "nearest_neighbours_Å": {"Mo–O": 1.72, "La–O": 2.4, "In–O": 2.92}, "neighbours": {"La": "6 O at 2.40 Å [LaO₆ octahedron, angles 83 to 97°]", "In": "6 O at 2.92 Å", "Mo": "4 O (1 at 1.72 and 3 at 1.79 Å) [MoO₄ tetrahedron]", "O1": "1 Mo at 1.72 Å", "O2": "1 Mo at 1.79 Å, 1 La at 2.40 Å and 1 In at 2.92 Å"}, "shortest_distances_of_other_pairs_Å": {"La–In": 3.81, "In–Mo": 3.91}, "lowest_mixture_of_other_formulas": [{"formula": "La2Mo2O9", "space_group": "P-1", "share_of_atoms": 0.542, "formation_energy_eV_per_atom": -2.823, "structure_is_by_analogy": true}, {"formula": "MoO2", "space_group": "P4_2/mnm", "share_of_atoms": 0.25, "formation_energy_eV_per_atom": -2.052, "structure_is_from": "the Materials Project"}, {"formula": "In2O3", "space_group": "Ia-3", "share_of_atoms": 0.208, "formation_energy_eV_per_atom": -1.94, "structure_is_from": "the Materials Project"}], "energy_above_that_mixture_meV_per_atom": 190}, "notes_on_the_results": {"notes": ["DFT reaches this structure both by itself and after a learned potential has taken the relaxation's first steps. No distortion of lower symmetry was looked for, except any that an order of spins or orbitals brings, so the crystal may be unstable against one.", "Through its 6 O, La shares faces with 2 In, and corners with 6 Mo. Through its 6 O, In shares faces with 2 La, and corners with 6 Mo. Through its 4 O, Mo shares corners with 3 La and 3 In.", "The formation energy is relative to double hcp La, tetragonal In, Mo's fitted energy and O₂'s fitted energy.", "No moments survive from a start with parallel spins.", "Occupations of the d shells' natural orbitals, out of 1 for each spin, with U = 2.7 eV on Mo: Mo, 0.41, 0.40 × 2, 0.38 × 2 in both spins.", "The band gap is direct, at A."]}, "run_times": {"relaxation_and_ground_state": ["The learned potential PET-MAD, first guess at the structure, which DFT may not use (12 atoms): 14 s on 4 vCPUs (AMD EPYC).", "r²SCAN+U single point, 3 runs (12 atoms): from 9 s (36 k-points, spin-polarised) to 12 s (144 k-points) on 4 vCPUs (AMD EPYC), summing to 30 s.", "r²SCAN+U relaxation, 2 runs (12 atoms, 36 k-points, 6 steps): 13 to 14 s each on 4 vCPUs (AMD EPYC).", "r²SCAN+U single point with band energies, 2 runs (12 atoms, 144 k-points): 10 s (bands at 4 k-points) and 17 s (bands at 38 k-points) on 4 vCPUs (AMD EPYC).", "Together these used 6.5 vCPU-minutes."]}}